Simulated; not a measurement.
{"formula": "CrRh2", "space_group": "I4/mmm", "property": "relaxed structure and formation energy", "method": {"name": "r²SCAN", "program": "dft", "known_error": "On magnetic metals in our tests, it missed measured formation enthalpies by 0.08 eV per atom and volumes by 2% on average. Its competing phases and elements may have used any of our builds. Put on one zero, their energies agreed within 0.13 meV per atom in nine of ten, but about one magnetic run in fifty ended in another state."}, "notes": ["A learned potential took the relaxation's first steps, and DFT finished it. No distortion of lower symmetry was looked for, except any that an order of spins or orbitals brings, so the crystal may be unstable against one.", "The hull is built from a list of measured and predicted phases of these elements, in the same method. Most of those were relaxed by a learned potential and then loosely by DFT, which in a few left the potential's cell as it was.", "In our tests the cohesive energies of 22 transition metals missed by 0.4 eV per atom on average, and a compound carries its elements' errors in proportion.", "The states at the Fermi level are averaged over about 0.1 eV.", "The formation energy is relative to antiferromagnetic bcc Cr and fcc Rh.", "r²SCAN puts the magnetic metals Cr, Fe and Co too low in energy beside many of their compounds, so one that has been made can seem unstable, most of all where that element is among its competing phases. In our tests, the formation energies of CoSb, Co₂P, Zr₂Co, HfCo₂, FeGe, FeSi and Cr₃Si lay about 0.1 to 0.2 eV per atom above measured ones, but those of Pt's alloys with Cr or Fe (CrPt₃, FePt, FePt₃ and Fe₃Pt) lay about as far below.", "r²SCAN can give a metal moments that are too large, or that the real one lacks, and can choose the wrong order.", "r²SCAN's large moments on Cr made several metals' volumes over 5% too large in our tests."], "values": {"formation_energy_eV_per_atom": -0.115, "energy_above_hull_meV_per_atom": 38, "cohesive_energy_eV_per_atom": 4.9, "band_gap_eV": 0.0, "states_at_fermi_level_per_eV_per_atom": 0.99, "unenhanced_sommerfeld_coefficient_mJ_per_K2_per_mol_of_atoms": 2.35, "density_g_per_cm3": 10.56, "volume_Å3_per_atom": 13.52, "magnetic_order": "antiferromagnetic", "kind_of_order_is_decided_in_this_method": true, "net_moment_μB_per_formula_unit": 0.0, "dimensions_of_bonding": 3, "is_polar": false, "nearest_neighbours_Å": {"Cr–Rh": 2.64}, "neighbours": {"Cr": "8 Rh at 2.64 Å and 4 Cr at 2.68 Å [cuboctahedron]", "Rh": "4 Cr at 2.64 Å and 8 Rh (4 at 2.68 and 4 at 2.73 Å) [cuboctahedron]"}, "lowest_mixture_of_other_formulas": [{"formula": "CrRh3", "space_group": "Pm-3m", "share_of_atoms": 0.667, "formation_energy_eV_per_atom": -0.155, "structure_is_from": "the Materials Project"}, {"formula": "CrRh", "space_group": "P4/mmm", "share_of_atoms": 0.333, "formation_energy_eV_per_atom": -0.15, "structure_is_by_analogy": true}], "energy_above_that_mixture_meV_per_atom": 38}, "structure": {"cell": {"a": 2.678, "c": 11.309}, "sites": [["Cr", "2a", 0, 0, 0], ["Rh", "4e", 0, 0, 0.3369]], "relaxed_in": "r²SCAN", "before_relaxation": {"source": "a calculated one from the Alexandria database", "space_group": "I4/mmm", "cell": {"a": 2.692, "c": 11.08}, "sites": [["Cr", "2a", 0, 0, 0], ["Rh", "4e", 0, 0, 0.3437]]}}, "notes_on_the_results": {"notes": ["Another structure of this formula, one from Alexandria in space group Pnma, lies 13 meV per atom above the crystal."]}, "run_times": {"relaxation_and_ground_state": ["The learned potential PET-OMat, first guess at the structure, which DFT may not use (3 atoms): 12 s on 4 vCPUs (AMD EPYC).", "r²SCAN single point, 8 runs: from 7 s (3 atoms, 800 k-points, light settings) to 22 s (6 atoms, 972 k-points, spin-polarised) on 4 vCPUs (Intel Xeon), summing to 1.8 min.", "r²SCAN single point, 2 runs (12 atoms, 288 k-points, spin-polarised, light settings): 7 to 9 s each on 16 vCPUs (Intel Xeon).", "r²SCAN relaxation, 2 runs (3 atoms, 1,125 k-points, 6 steps): 12 s and 20 s (spin-polarised) on 4 vCPUs (Intel Xeon).", "r²SCAN relaxation, 2 runs (spin-polarised, 6 steps): 14 s (6 atoms, 480 k-points) and 27 s (3 atoms, 5,400 k-points) on 16 vCPUs (Intel Xeon).", "r²SCAN single point (3 atoms, 800 k-points, spin-polarised, light settings): 16 s on 4 vCPUs (Intel Xeon).", "r²SCAN single point with band energies (6 atoms, 972 k-points, bands at 375 k-points, spin-polarised): 13 s on 16 vCPUs (Intel Xeon).", "Together these used 30 vCPU-minutes."]}}